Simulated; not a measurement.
{"formula": "AgHgAsS3", "space_group": "Cc", "property": "surface energy and band edges", "of": {"face": "(1 1 1)", "terminations": ["S, with Ag at 0.27 Å beneath it as cut", "As, with AsS at 0.75 Å beneath it as cut"]}, "method": {"name": "r²SCAN on a slab, with HSE06 for the band edges that are marked so", "program": "dft", "known_error": "We haven't tested such a face's values against measurement."}, "notes": ["The cut breaks 4.1 Ag–S (2.51 to 2.95 Å), 2.7 Hg–S (2.78 Å) and 1.4 As–S (2.26 Å) bonds per nm², for the two new faces together.", "The slab's two sides differ, so its energy and stress are their means, and any pair of numbers is in the order of the terminations.", "The slab is bare and stoichiometric. A learned potential (PET-OMat) chose its cut and starting positions, from which r²SCAN relaxed it, with its middle held. A reconstruction may have been missed.", "The values leave out spin–orbit coupling.", "The remaining notes are on the crystal's structure and ground state.", "r²SCAN puts Cu's and Ag's filled d levels too high, so such a compound's gap is typically 0.6 to 1.1 eV too narrow, and can close."], "caution": "Some of these results are doubtful; see the notes after them.", "values": {"mean_surface_energy_J_per_m2": 0.36, "ionisation_energy_eV": null, "electron_affinity_eV": null, "mean_tensile_surface_stress_averaged_over_directions_N_per_m": 0.0, "outer_atoms_move_out_from_slab_middle_A": [{"S": 0.18}, {"As": -0.52}]}, "structure": {"cell": {"a": 6.701, "b": 11.339, "c": 7.848, "beta": 114.13}, "sites": [["Ag", "4a", 0, 0.0195, 0], ["Hg", "4a", 0.0231, 0.3189, 0.5332], ["As", "4a", 0.0278, 0.3528, 0.0485], ["S", "4a", 0.3953, 0.375, 0.1936], ["S", "4a", 0.4268, 0.0093, 0.1742], ["S", "4a", 0.469, 0.2855, 0.7377]], "relaxed_in": "r²SCAN", "starting_structure": "a measured one from the Crystallography Open Database", "slab": {"atoms": 60, "thickness_A": 18.5, "surface_cell": {"a": 6.59, "b": 11.25, "gamma": 82.1}}}, "ground_state": {"method": "r²SCAN", "program": "dft", "energy_above_hull_meV_per_atom": 4, "magnetic_order": "none"}, "notes_on_the_results": {"notes": ["Once relaxed, the slab seems to have an electric field inside, which tilts its levels from one face to the other. So its levels are unreliable, and aren't given as values.", "Relaxing moves Ag atoms by up to 1.4 Å, so the values are of a face that has rearranged, and may no longer end as it was cut.", "The slab has a gap of at most 0.2 eV, because its faces have states of their own or charge passes between them. Moments or a larger reconstruction could widen the gap and lower the energy.", "Another cut of this face, which the learned potential puts about as low or lower, wasn't calculated to the end or failed a check."]}, "run_times": {"this_property": ["The learned potential PET-OMat, first guess at the structure, which DFT may not use (12 atoms): 13 s on 4 vCPUs (AMD EPYC).", "The learned potential PET-OMat, screening and relaxations of candidate slabs, 5 runs (at most 128 atoms): from 80 s (1 face) to 5.0 min (15 faces) on 16 vCPUs, summing to 11 min.", "r²SCAN relaxation in a fixed cell, 7 runs (cell with vacuum): from 24 s (24 atoms, 9 k-points, 9 steps) to 4.4 min (60 atoms, 24 k-points, 6 steps) on 16 vCPUs, summing to 11 min.", "r²SCAN single point, 9 runs: from 23 s (12 atoms, 48 k-points) to 53 s (12 atoms, 150 k-points) on 4 vCPUs (Intel Xeon), summing to 5.2 min.", "r²SCAN single point, 27 runs: from 19 s (36 atoms, 8 k-points, cell with vacuum) to 9.0 min (72 atoms, 45 k-points, cell with vacuum) on 16 vCPUs, summing to 60 min.", "r²SCAN single point with band energies, 3 runs (cell with vacuum): from 64 s (36 atoms, 9 k-points, bands at 20 k-points) to 7.2 min (60 atoms, 45 k-points, bands at 17 k-points) on 16 vCPUs (Intel Xeon), summing to 13 min.", "r²SCAN single point with band energies (12 atoms, 36 k-points, bands at 1 k-point): 19 s on 4 vCPUs (Intel Xeon).", "HSE06 single point with band energies (12 atoms, 36 k-points, bands at 3 k-points): 17 s on 16 vCPUs (AMD EPYC).", "HSE06 single point, 2 runs (cell with vacuum): 46 s (24 atoms, 4 k-points) and 6.2 min (36 atoms, 8 k-points) on 16 vCPUs (Intel Xeon).", "Together these used 28 vCPU-hours.", "These runs were for 8 cuts of its faces together."]}}